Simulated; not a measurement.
{"formula": "FeNiAs", "space_group": "Pm", "property": "phonon spectrum", "method": {"name": "harmonic phonons by finite displacements in r²SCAN", "program": "Our DFT code for the forces and phonopy 4.13 for the interpolation, with our own scripts for the force constants and sums", "known_error": "In our tests of r²SCAN, 11 of 136 crystals with a measured structure had an imaginary mode, and in 7 crystals whose lowest mode was at 20i to 73i cm⁻¹, VASP's lay within 9 cm⁻¹ of it."}, "notes": ["The force constants are from frozen waves at 10 distinct wavevectors, on a superlattice that is at least 12 Å across.", "The k-mesh stands for a supercell 42 Å across, and not the 48 or more that we aim at in a metal, to keep within our limits on one calculation's memory and time. The softest waves were calculated again with more k-points.", "The electrons are smeared by 0.15 eV, which weakens any anomaly that comes from the Fermi surface.", "The zone's boundary is listed only where a wave doubles the cell.", "The k-points can move a metal's low modes far: in our tests a denser mesh raised one by half in one metal, and made a large imaginary one real in another.", "The dispersion's lines are in the reciprocal axes of the conventional cell, and run from Γ up to the wave that doubles the primitive cell. A point with * is interpolated, which is least sure for the lowest branches, and can make a real mode imaginary.", "A negative frequency is an imaginary one.", "Wavevectors q are in the reciprocal axes of the conventional cell.", "The remaining notes are on the crystal's structure and ground state.", "r²SCAN puts the magnetic metals Cr, Fe and Co too low in energy beside many of their compounds, so one that has been made can seem unstable, most of all where that element is among its competing phases.", "r²SCAN can give a metal moments that are too large, or that the real one lacks, and can choose the wrong order."], "caution": "Some of these results are doubtful; see the notes after them.", "values": {"has_imaginary_modes": true, "most_imaginary_frequency_cm-1": -21, "most_imaginary_at": "q = (0, 1/2, 0)", "highest_frequency_cm-1": 314, "optical_frequencies_at_gamma_cm-1": [97, 108, 110, 124, 136, 137, 139, 142, 149, 158, 164, 166, 169, 174, 196, 224, 232, 240, 253, 260, 271, 276, 283, 291], "frequencies_at_zone_boundary_cm-1": {"q = (0, 1/2, 0)": [-21, 91, 95, 95, 101, 114, 120, 137, 139, 139, 151, 155, 158, 173, 178, 180, 188, 189, 207, 214, 240, 243, 260, 269, 288, 297, 306], "q = (1/2, 1/2, 1/2)": [40, 60, 100, 103, 107, 113, 124, 125, 136, 142, 149, 151, 159, 169, 182, 194, 198, 209, 209, 226, 236, 245, 262, 270, 274, 281, 313], "q = (0, 1/2, 1/2)": [45, 79, 97, 108, 110, 116, 127, 129, 133, 135, 154, 156, 157, 164, 174, 191, 195, 210, 212, 224, 239, 240, 262, 265, 275, 286, 314], "q = (1/2, 1/2, 0)": [55, 78, 97, 102, 110, 115, 126, 128, 136, 139, 143, 158, 161, 164, 177, 190, 198, 207, 211, 226, 237, 241, 260, 272, 278, 281, 313], "q = (0, 0, 1/2)": [59, 65, 75, 88, 91, 110, 114, 126, 129, 139, 144, 147, 154, 165, 170, 175, 183, 198, 212, 217, 240, 245, 266, 272, 274, 288, 296], "q = (1/2, 0, 0)": [64, 70, 75, 85, 95, 110, 118, 124, 128, 131, 142, 150, 154, 161, 177, 178, 180, 188, 214, 217, 244, 249, 264, 273, 275, 282, 297], "q = (1/2, 0, 1/2)": [66, 69, 80, 85, 93, 106, 117, 125, 132, 132, 139, 151, 158, 164, 174, 175, 176, 197, 213, 219, 244, 249, 264, 273, 274, 284, 299]}, "dispersion_cm-1": {"(ζ, 0, 0)": {"ζ = 0": [0, 0, 0, 97, 108, 110, 124, 136, 137, 139, 142, 149, 158, 164, 166, 169, 174, 196, 224, 232, 240, 253, 260, 271, 276, 283, 291], "ζ = 1/4*": [36, 41, 73, 92, 104, 108, 118, 126, 131, 135, 138, 149, 156, 161, 171, 174, 181, 202, 219, 221, 238, 247, 270, 274, 274, 282, 292], "ζ = 1/2": [64, 70, 75, 85, 95, 110, 118, 124, 128, 131, 142, 150, 154, 161, 177, 178, 180, 188, 214, 217, 244, 249, 264, 273, 275, 282, 297]}, "(0, ζ, 0)": {"ζ = 0": [0, 0, 0, 97, 108, 110, 124, 136, 137, 139, 142, 149, 158, 164, 166, 169, 174, 196, 224, 232, 240, 253, 260, 271, 276, 283, 291], "ζ = 1/4*": [48, 55, 66, 105, 111, 119, 125, 126, 133, 141, 143, 147, 158, 162, 168, 170, 182, 198, 214, 234, 238, 242, 260, 270, 286, 291, 296], "ζ = 1/2": [-21, 91, 95, 95, 101, 114, 120, 137, 139, 139, 151, 155, 158, 173, 178, 180, 188, 189, 207, 214, 240, 243, 260, 269, 288, 297, 306]}, "(0, 0, ζ)": {"ζ = 0": [0, 0, 0, 97, 108, 110, 124, 136, 137, 139, 142, 149, 158, 164, 166, 169, 174, 196, 224, 232, 240, 253, 260, 271, 276, 283, 291], "ζ = 1/4*": [34, 37, 74, 95, 104, 105, 118, 121, 133, 139, 141, 150, 157, 161, 167, 171, 187, 199, 219, 225, 235, 246, 264, 275, 277, 285, 291], "ζ = 1/2": [59, 65, 75, 88, 91, 110, 114, 126, 129, 139, 144, 147, 154, 165, 170, 175, 183, 198, 212, 217, 240, 245, 266, 272, 274, 288, 296]}}, "density_of_states": {"bin_width_cm-1": 20, "percent_of_modes": [0, 1, 3, 4, 6, 9, 12, 13, 10, 6, 8, 4, 5, 10, 6, 2], "percent_imaginary": "<0.1"}, "mean_frequency_cm-1": null, "zero_point_energy_meV_per_atom": null, "vibrational_entropy_J_per_K_mol_atoms": null, "isochoric_heat_capacity_J_per_K_mol_atoms": null}, "structure": {"cell": {"a": 5.995, "b": 3.665, "c": 6.039, "beta": 119.29}, "sites": [["Fe", "1a", 0, 0, 0], ["Fe", "1a", 0.1788, 0, 0.6258], ["Fe", "1a", 0.58, 0, 0.4178], ["Ni", "1b", 0.3412, 0.5, 0.0178], ["Ni", "1b", 0.582, 0.5, 0.7607], ["Ni", "1b", 0.8406, 0.5, 0.2664], ["As", "1a", 0.5954, 0, 0.0171], ["As", "1b", 0.2541, 0.5, 0.347], ["As", "1b", 0.9206, 0.5, 0.6806]], "relaxed_in": "r²SCAN", "starting_structure": "a calculated one from the Open Quantum Materials Database"}, "ground_state": {"method": "r²SCAN", "program": "our DFT code", "energy_above_hull_meV_per_atom": 73, "magnetic_order": "antiferromagnetic"}, "notes_on_the_results": {"notes": ["There are imaginary modes at 1 of the 10 wavevectors that were calculated. The lowest calculated mode is 21i cm⁻¹ at q = (0, 1/2, 0). It has 71% of its kinetic energy on Fe and 29% on As. Fe moves furthest. So in r²SCAN the crystal would distort at 0 K, but that functional can invent such a mode in a magnetic metal. In our test it gave a stable ferromagnet (hcp Co) a mode of about 250i cm⁻¹ in two codes, where PBEsol has a real one at 266 cm⁻¹.", "The sums over the modes don't count as values, since they need every mode to be real. With every imaginary mode taken as a real one of the same size, the sums over the zone give a mean frequency of 175 cm⁻¹, a zero-point energy of 32.5 meV per atom, and at 298 K an entropy of 32.4 and a heat capacity of 23.3 J/(K·mol of atoms).", "It's calculated as a metal, without LO–TO splitting, so if the real crystal has a gap, the top of each band of modes may be too low.", "The forces are those of its calculated antiferromagnetic order at 0 K.", "The remaining notes are on the crystal's structure and ground state.", "The crystal's relaxation began in space group P-62m with 9 atoms in the primitive cell, and didn't keep that symmetry.", "A non-collinear magnetic order, of which none was calculated, is likely to be lower."]}, "run_times": {"this_property": ["Our DFT code, r²SCAN single point, 204 runs (spin-polarised): from 85 s (18 atoms, 288 k-points) to 10 min (36 atoms, 144 k-points) on 16 vCPUs, summing to 15 h.", "Our DFT code, r²SCAN single point, 12 runs (36 atoms, 300 k-points, spin-polarised): 4.9 to 7.3 min each on 32 vCPUs (AMD EPYC), summing to 70 min.", "phonopy, phonon spectrum and thermal properties from given force constants (9 atoms): 2 s on 4 vCPUs (AMD EPYC).", "phonopy, phonon density of states from given force constants (9 atoms): 2 s on 4 vCPUs (AMD EPYC).", "phonopy, phonon dispersion from given force constants (9 atoms): 2 s on 4 vCPUs (AMD EPYC).", "Together these used 270 vCPU-hours."]}}